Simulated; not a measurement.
{"formula": "LiSnSbCl6", "space_group": "P312", "property": "Mössbauer parameters", "of": {"nucleus": "119Sn"}, "method": {"name": "r²SCAN+rVV10", "program": "dft", "known_error": "In our tests its isomer shifts missed 27 measured ones by 0.12 mm/s on average, and its splittings were typically a quarter off, and too large for tin(II)."}, "notes": ["The parameters are for atoms at rest. Velocities are for the γ ray of 23.87 keV. The splitting has the sign of eQVzz, for the excited level's tabulated quadrupole moment Q of −132 mb (Stone, IAEA, INDC(NDS)-0833, 2021).", "The isomer shift is against CaSnO₃ or SnO₂, from the density at the nucleus by a straight line that is fitted to the measured shifts of 27 sites. How well it ranks similar crystals hasn't been tested.", "Spin–orbit coupling is left out, which can move the gradients at and beside Sn and Sb. In our tests it moved some heavy elements' by next to nothing, and Bi's in Bi₂Se₃ by over half.", "The remaining notes are on the crystal's structure and ground state.", "The gap of a halide in r²SCAN+rVV10 is typically 25 to 35% too narrow, by our tests.", "With spin–orbit coupling a gap in r²SCAN+rVV10 is usually too narrow, so it needn't be nearer the real one than the gap without."], "structure": {"cell": {"a": 6.624, "c": 6.169}, "sites": [["Li", "1a", 0, 0, 0], ["Sn", "1d", "1/3", "2/3", 0.5], ["Sb", "1e", "2/3", "1/3", 0], ["Cl", "6l", 0.3223, 0.0145, 0.2407]], "relaxed_in": "r²SCAN+rVV10", "starting_structure": "a calculated one from the Alexandria database"}, "values": {"sites": {"Sn": {"isomer_shift_mm_per_s": 4.35, "quadrupole_splitting_mm_per_s": -0.01, "Vzz_1e21_V_per_m2": 0.081, "asymmetry": 0, "Vzz_axis": "along c"}}}, "ground_state": {"method": "r²SCAN+rVV10", "program": "dft", "energy_above_hull_meV_per_atom": 53, "magnetic_order": "none"}, "notes_on_the_results": {"notes": ["By Löwdin's projections, Sn's valence shell holds 1.95 s and 1.26 p electrons, of which the p orbital along the axis of Vzz holds 0.42 electrons, and the two across it 0.42 each on average. These counts move charge from anions to cations, so they compare only between sites with like neighbours, and to about 0.03 electron. In our tests an imbalance of under 0.2 electron followed the gradient poorly. In a few test crystals an s electron was worth about +3.6 mm/s of shift, and a p electron −0.4."]}, "run_times": {"this_property": ["r²SCAN+rVV10 single point with electric field gradients (9 atoms, 192 k-points): 26 s on 4 vCPUs (Intel Xeon).", "r²SCAN+rVV10 single point (9 atoms, 192 k-points): 35 s on 4 vCPUs (Intel Xeon).", "Together these used 4.1 vCPU-minutes."]}}